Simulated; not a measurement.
{"formula": "GeSi", "crystal": "ordered SiGe", "space_group": "F-43m", "property": "how much a point defect lowers the lattice thermal conductivity", "of": {"defect": "F on Ge's site", "site": "4a (0, 0, 0)", "charge": -1, "unpaired_electrons": 0, "masses_amu": {"F": 19.0, "Ge": 72.6}, "1e20_per_cm3_as_percent_of_the_atoms": 0.21}, "method": {"programs": "VASP 6.6.1, with our own scripts for the relaxations and force constants", "steps": ["The defect's spin and starting structure were taken from a separate search of ours in VASP, among several structures. By that search's energies in r²SCAN, set against HSE06's band edges, this is its stable charge for Fermi levels from 0.59 to 1.09 eV above the valence-band top, in a gap of 1.09 eV.", "The aim was to relax it in r²SCAN in supercells of 64 and 216 sites, and in HSE06 and PBEsol in 64, in a uniform background charge, and to take its force constants from moving the nearby atoms by ±0.02 Å, for its scattering of phonons. The runs have a cutoff of 420 eV and one k-point, away from Γ, but for r²SCAN's relaxation in the small supercell, which has 4 symmetric ones."], "sites_in_the_supercells": {"small": 64, "large": 216}}, "no_result": "Relaxed in r²SCAN, in the small supercell with 4 symmetric k-points, its highest filled level reaches the lowest empty one of that spin. Its vibrations would then mix those levels, which force constants don't describe.", "structure": {"host": {"cell_in_Å": {"r²SCAN": {"a": 5.553}, "HSE06": {"a": 5.546}, "PBEsol": {"a": 5.56}}, "sites_in_r²SCAN": [["Ge", "4a", 0.0, 0.0, 0.0], ["Si", "4c", 0.25, 0.25, 0.25]], "starting_structure": "a calculated one from the Materials Project"}}, "notes": ["VASP prints its BRMIX warning once in a charged cell's first, rough run, since that starts from neutral atoms' density. That one is harmless."], "run_times": ["r²SCAN relaxation in VASP (64 atoms): 956 s on 32 vCPUs (AMD EPYC)."]}